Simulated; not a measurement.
{"formula": "HfVGa", "space_group": "I4/mmm", "property": "altermagnetism and spin splitting", "method": {"name": "r²SCAN", "program": "dft", "known_error": "Its classing of a given order agreed with a second analysis for all 137 antiferromagnets in our tests, so it is as sure as the calculated order and structure."}, "notes": ["In the calculated order, spins are opposed in half of the V–V pairs at 2.66 Å and in all at 3.76 Å. The real crystal's pattern can be another.", "The values leave out spin–orbit coupling."], "caution": "The crystal's structure or ground state is in some doubt; see the notes after the results.", "structure": {"cell": {"a": 3.756, "c": 14.516}, "sites": [["Hf", "4e", 0, 0, 0.1766], ["V", "4c", 0, 0.5, 0], ["Ga", "4e", 0, 0, 0.3705]], "relaxed_in": "r²SCAN", "starting_structure": "a calculated one, made by putting other elements into a structure from the Materials Project or the Crystallography Open Database and relaxing it with the learned potential PET-OMat"}, "values": {"is_altermagnet": false, "largest_spin_moment_within_a_sphere_μB": 1.49, "best_other_order_less_best_altermagnet_meV_per_magnetic_atom": -13}, "ground_state": {"method": "r²SCAN", "program": "dft", "energy_above_hull_meV_per_atom": 17, "magnetic_order": "antiferromagnetic"}, "notes_on_the_results": {"notes": ["It isn't an altermagnet, since a translation takes one spin's atoms to the other's, which makes the two spins' bands the same at every k-point. Of the orders that were searched, the best altermagnet lies 13 meV per V higher. That compares the best order of each sort on the structure and k-points of the search's rougher runs, and so leaves out what each gains by relaxing.", "The remaining notes are on the crystal's structure and ground state.", "Only some starts reach its moments, and DFT often gives such a metal moments that the real one lacks, so this one's may not be real.", "In its magnetic order, a distortion strains the crystal by up to 0.6%, which is averaged out in the structure that is given."]}}